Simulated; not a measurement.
{"formula": "TaMo2Te6", "space_group": "C2/m", "property": "Bader charges", "method": {"name": "r²SCAN+rVV10, with Bader's analysis of the density", "program": "our DFT code", "known_error": "In our tests on over 100 crystals, our DFT code's and VASP's mean charges of an element differed by 0.01 e in the median, and by about 0.3 e at most, in perchlorates, where our DFT code's match a calculation with all the electrons."}, "notes": ["Sites are numbered by element in the order of the structure's list, and are given only where an element's atoms differ by 0.05 e or more.", "A Bader charge is not an oxidation state: in a salt it's usually smaller, and in an alloy it also counts how the atoms share the space.", "Our own script averages the atoms' charges, and gives any maximum of the density on a bond between two like atoms of a non-metal or metalloid to those atoms.", "Electrons between the atoms, as in an electride, count as an atom's unless the density has a maximum there.", "The values leave out spin–orbit coupling."], "caution": "The crystal's structure or ground state is in some doubt; see the notes after the results.", "structure": {"cell": {"a": 15.524, "b": 3.575, "c": 9.648, "beta": 117.17}, "sites": [["Ta", "2a", 0, 0, 0], ["Mo", "4i", 0.3643, 0, 0.7121], ["Te", "4i", 0.0111, 0, 0.3032], ["Te", "4i", 0.2929, 0, 0.3857], ["Te", "4i", 0.3535, 0, 0.9756]], "relaxed_in": "r²SCAN+rVV10", "starting_structure": "a calculated one from the Open Quantum Materials Database"}, "values": {"mean_charges_e": {"Ta": 1.13, "Mo": 0.64, "Te": -0.4}, "charges_of_unlike_sites_e": {"Te1": -0.38, "Te2": -0.35, "Te3": -0.48}, "mean_basin_volumes_Å3": {"Ta": 15.5, "Mo": 15.9, "Te": 31.8}}, "ground_state": {"method": "r²SCAN+rVV10", "program": "our DFT code", "energy_above_hull_meV_per_atom": 60, "magnetic_order": "antiferromagnetic", "kind_of_order_is_decided_in_this_method": false}, "notes_on_the_results": {"notes": ["The remaining notes are on the crystal's structure and ground state.", "The magnetic order is undecided, since the lowest states are too close to rank with confidence. Only some starts reach its moments, and DFT often gives such a metal moments that the real one lacks, so this one's may not be real."]}, "run_times": {"this_property": ["Our DFT code, r²SCAN+rVV10 single point with Bader charges (18 atoms, 200 k-points, spin-polarised): 2.6 min on 16 vCPUs (AMD EPYC)."]}}